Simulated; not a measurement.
{"formula": "NiZr6N4", "space_group": "Cmcm", "property": "band gap", "method": {"name": "HSE06, without phonons or spin–orbit coupling", "program": "dft", "known_error": "In our tests HSE06 closed several narrow gaps, of up to 0.3 eV, and an optical one of 0.75 eV. A zero can also be false where the real crystal has a lower symmetry."}, "notes": ["The calculation keeps the crystal's symmetry, so it could miss a gap that needs orbitals or charges to order, or atoms to pair."], "values": {"band_gap_eV": 0.0}, "structure": {"cell": {"a": 3.278, "b": 10.959, "c": 17.076}, "sites": [["Ni", "4c", 0, 0.1577, 0.25], ["Zr", "4a", 0, 0, 0], ["Zr", "4c", 0, 0.8391, 0.25], ["Zr", "8f", 0, 0.2751, 0.0797], ["Zr", "8f", 0, 0.4602, 0.6545], ["N", "8f", 0, 0.0941, 0.6211], ["N", "8f", 0, 0.3634, 0.5397]], "relaxed_in": "r²SCAN", "starting_structure": "a calculated one from the Alexandria database"}, "ground_state": {"method": "r²SCAN", "program": "dft", "energy_above_hull_meV_per_atom": 0, "band_gap_eV": 0.0, "magnetic_order": "none"}, "run_times": {"this_property": ["HSE06 single point with band energies (22 atoms, 54 k-points, bands at 13 k-points): 1.9 min on 16 vCPUs (Intel Xeon).", "HSE06 single point (22 atoms, 54 k-points): 79 s on 16 vCPUs (Intel Xeon).", "Together these used 52 vCPU-minutes."]}}